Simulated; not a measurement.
{"formula": "Y4Pd12Cu", "space_group": "Im-3m", "property": "orbital make-up of the electronic states", "method": {"name": "r²SCAN, with Löwdin's projections of the states", "program": "our DFT code", "known_error": "In our tests on 61 crystals, our DFT code and VASP agreed within 0.05 eV on a centre and 1 point on a share nine times in ten, but another choice of orbitals often changes a share by 10 to 60% of itself, and typically moves a centre by 0.1 eV, or by 0.3 for an early metal's d and 0.7 for a metal's p."}, "notes": ["Our DFT code projects the states on free atoms' orbitals, made orthogonal by Löwdin's method, and our own script averages over energy, so counts and shares are approximate.", "A shell's centre is the mean energy of the middle 80% of its filled states, over all its element's atoms, and its marks are the means around their 10% and 90% points. Its count includes its share of the bonds, so a formally empty shell has one too.", "Energies are from the Fermi level, and states are counted down to −12 eV, or −17 for Y 4d. A shell may have gaps between its marks, so its centre is a mean and needn't be a level. Weight in a distant band can pull a mark far out, and the centre too.", "Densities of states are of both spins, and are converged to about 5%, except beside narrow peaks and in dips. Those at the Fermi level are averaged over about 0.1 eV, so beside a steep edge they take in its tail.", "The d shell of Y is wide enough to take in part of the neighbours' states, so its weight in the filled states and at the Fermi level can be too high."], "caution": "Some of these results are doubtful; see the notes after them.", "structure": {"cell": {"a": 8.375}, "sites": [["Y", "8c", 0.25, 0.25, 0.25], ["Pd", "12d", 0.25, 0, 0.5], ["Pd", "12e", 0.2877, 0, 0], ["Cu", "2a", 0, 0, 0]], "relaxed_in": "r²SCAN", "starting_structure": "a calculated one from the Alexandria database"}, "values": {"filled_shells": {"Y 4d": {"electrons_per_atom": 1.9, "centre_eV": -2.8, "lower_mark_eV": -4.5, "upper_mark_eV": -0.6}, "Pd 4d": {"electrons_per_atom": 9.4, "centre_eV": -2.76, "lower_mark_eV": -4.3, "upper_mark_eV": -1.0}, "Cu 3d": {"electrons_per_atom": 9.7, "centre_eV": -2.38, "lower_mark_eV": -4.0, "upper_mark_eV": -0.9}}, "states_at_the_fermi_level_per_eV_per_atom": 0.27, "mean_states_per_eV_per_atom_in_ranges_from_the_fermi_level": {"−1.5 to 0 eV": 1.12, "−0.3 to 0 eV": 0.32, "0 to 0.3 eV": 0.19, "0 to 1.5 eV": 0.21}, "shares_at_the_fermi_level_percent": {"Y 4d": 27, "Pd 4d": 24, "Cu 3d": 6, "the rest": 43}, "states_at_the_fermi_level_per_eV_per_atom_of_its_element": {"Y 4d": 0.3, "Pd 4d": 0.092, "Cu 3d": 0.29}}, "ground_state": {"method": "r²SCAN", "program": "our DFT code", "energy_above_hull_meV_per_atom": 29, "magnetic_order": "none"}, "notes_on_the_results": {"notes": ["Within 1.5 eV of the Fermi level the density of states, per eV and atom and averaged over about 0.1 eV, is highest (1.99) at −1.00 eV. Within 1.5 eV of the Fermi level it is lowest (0.093) at +0.95 eV.", "The rest of the states lies in shells that aren't named, such as most elements' outer s, or in no orbital, as between the atoms. At the Fermi level it is so large that the named shells are a poor description. Most metals' empty p shells aren't projected on, so their neighbours' counts and shares take in part of that weight."]}, "run_times": {"this_property": ["Our DFT code, r²SCAN single point with density of states (17 atoms, 6×6×6 k-mesh, 11×11×11 k-mesh for the density of states): 23 s on 16 vCPUs (Intel Xeon)."]}}